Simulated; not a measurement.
{"property": "capture of carriers at a defect's level", "host": "silicon", "formula": "Si", "space_group": "Fd-3m", "defect": "S on a site of Si", "symbol": "S_Si", "level": "(+2/+1)", "series": ["Capture at the levels of S_Si in silicon", "Capture at the (+2/+1) level of S_Si in silicon, alone and with a neighbouring defect", "Capture at the (+2/+1) level of defects on a site of Si in silicon", "Capture at the (+2/+1) level of S on a group-IV site, in several hosts"], "method": "Every value is calculated by DFT, and not measured, in our plane-wave PAW DFT code. Each is under its method's name: the screened hybrid HSE06; DD-r²SCAN, which is r²SCAN with a share of 1/ε∞ = 0.089 of unscreened exact exchange; the middle-range hybrid HISS; or plain r²SCAN, whose gap is too narrow. The cell has 216 sites, on r²SCAN's lattice, with a shifted 2×2×2 k-mesh and smooth cutoffs centred on 300 eV (HSE06 and HISS) and 330 eV (DD-r²SCAN and r²SCAN). Each charge's start came from a search of many sites, shapes and spins in r²SCAN and HSE06, on an earlier build. HSE06 relaxed those starts. To find two states that a downhill path joins, one charge's structure is then given the other charge and relaxed. Each method relaxed both states at those spins, and followed each along the line through the minima, with closed shells kept unpolarised. Lower electronic states were searched for at both minima's structures, and not at the other points. The points take a looser SCF tolerance than the default, which moved a test's energy by under 0.2 meV. Where the carrier leaves its orbital on the defect, the difference of the two curves is extended as a straight line. Levels have Kumagai and Oba's correction (Phys. Rev. B 89, 195205), and count from that method's own band edges. Cross-sections follow Alkauskas, Yan and Van de Walle (Phys. Rev. B 90, 075202), on each method's anharmonic curves. All take HSE06's electron–phonon coupling with the bands within 26 meV of the edge, uncorrected for the cell's charge, and a point charge's Sommerfeld factor at HSE06's harmonic mean mass. That analysis is by our own code. There is no spin–orbit coupling, dispersion term, vibrational entropy or narrowing of the gap by vibrations.", "lab_check": {"result": "This kind missed most of the marks that were set before it was compared with measurements. Only its levels passed. The figures are HSE06's, mostly for Si, Ge and GaN, and no gate oxide or silicon nitride was checked.", "levels": "Passed in HSE06 and DD-r²SCAN, and missed in the other two. 55 of 57 were found, and missed by 0.13 eV on average (10% of the gap), and by up to 0.67. DD-r²SCAN's missed by 0.13, HISS's by 0.18 and r²SCAN's by 0.28. Differences within a host missed by 0.14 eV, which is 90% of their mean size, though those over 0.2 eV had the right sign in 93% of pairs. The only three in oxides (Ga₂O₃ and ZnO) were all about 0.4 eV too shallow (34 to 71% of their depth). HSE06's gaps of GaN and AlN are 8% too narrow, and the other hybrids' 5 to 16% too wide. Oxides' gaps may be further off.", "relaxation_energies": "Missed. 20 were too large by 0.17 eV on average (53% of the measured mean), as an offset and not a factor, and the other hybrids' were larger still. In GaN about 0.07 eV of that comes from how the measured ones are defined. Changes within a host were good to 28%, and those over 0.1 eV had the right sign in 96% of pairs. Ten phonon energies were 37% too low, largely as they leave out the ions beyond the cell.", "light": "Missed. All 16 energies were too low, by 0.45 eV on average (17%; DD-r²SCAN's missed by 12% and HISS's by 11%) and by up to 1.3 in ZnO, though changes over 0.2 eV within a host all had the right sign. Ten widths in GaN were within 11% on average, but their order was unreliable.", "cross_sections": "Missed badly. 30 of 44 got a value. The 16 that release under three times their relaxation energy were off by a median factor of 10, and by up to 10⁵. The other 14 were off by a median factor of about 6,000, and by up to 10¹⁰ or more, nearly all too low, as were all 7 at attractive centres.", "barriers": "Missed. The cross-sections' own had a value for only 11, which missed by 0.02 eV on average, or as much as their size. Of the 16 classical barriers on the curves, 8 were under 0.1 eV, and the rest were 0.12 to 2.3 eV. So a high barrier or a small cross-section here doesn't show that the real capture is slow."}, "known_error": "A random sample, of 69 levels of 25 defects, was repeated in HSE06 in a cell about twice as large, at one k-point. In gaps over 2 eV the levels moved by 0.3% of the gap on average, the relaxation energies by 1.5% of their mean and the barriers by 5% of theirs. In narrower gaps those were 1.3%, 7% and 27%, the last mostly in a few cases. Cross-sections typically moved under twofold, but at worst by over 10⁵ (in Ge). By the later, fuller set of those repeats, about one in nine distances between the minima, and one in seven Huang–Rhys factors, moved by 10% or more. Searching 26 crossings in all coordinates changed their barriers by about 20% of their mean, and lowered 5 by over 0.1 eV. In a small cell, VASP's HSE06 repeated 172 sums of the two relaxation energies to 0.3% of their mean in the wider gaps, and to 0.5% in the narrower. In one more it ended in another electronic state, and was 55% higher. A barrier that rests on an extended curve is rough. Searching 61 defects again, with three times the random moves, found a lower state at 7 of their 183 stable charges (4%).", "definitions": "Q is the mass-weighted distance along the straight line from the higher charge's minimum (x = 0) to the lower's (x = 1). A charge's relaxation energy is its energy at the other's structure above its own minimum. Its phonon energy is from the cell's curvature along Q about that minimum, and its Huang–Rhys factor counts the phonons in its relaxation. A barrier on the curves is the least classical energy at which the two states meet, with the carrier at its band's edge. Tunnelling or a crossing off the line can make a real activation energy far lower, and a repulsive centre's field adds to it. Marcus's is (released − λ)²/4λ, for the mean relaxation energy λ, where the two are within twofold. A capture is inverted if it releases more than the final charge's relaxation energy. Light's energies are vertical ones, between the level and that band's edge. They're given where they lie in the gap and both charges keep the carrier on the defect, and don't show that it glows. A width is at half height, for a Gaussian. It takes one vibration along the line for all those in the cell, and so is narrower than they would give wherever soft and stiff ones both take part. A cross-section is for direct capture by many phonons alone, into one final structure, and is the coefficient over √(3kT/m), with the density-of-states mass. It leaves out capture through excited or hydrogen-like states, other vibrations, Auger capture and light, so a real one can be far larger. The carrier is taken to be in its band, though many oxides trap holes by themselves. A host's atom between the sites, with an empty site beside it, has sometimes just swung aside by about 1 Å, with its bonds whole. A small v is a vacancy.", "band_gap_eV": {"HSE06": 1.14, "DD-r²SCAN": 1.15, "HISS": 1.42, "r²SCAN": 0.77}, "level_above_valence_band_eV": {"HSE06": 0.53, "DD-r²SCAN": 0.46, "HISS": 0.8, "r²SCAN": 0.21}, "distance_between_the_minima_u½Å": {"HSE06": 0.42, "DD-r²SCAN": 0.43, "HISS": 0.42, "r²SCAN": 0.41}, "longest_move_of_an_atom_Å": {"HSE06": 0.02, "DD-r²SCAN": 0.02, "HISS": 0.02, "r²SCAN": 0.02}, "states": [{"charge": 2, "net_spin_μB": 0, "structure_in_HSE06": "One S lies on a 4-fold site of Si, with 4 Si at 2.42 to 2.43 Å.", "relaxation_energy_eV": {"HSE06": 0.03, "DD-r²SCAN": 0.03, "HISS": 0.03, "r²SCAN": 0.03}, "phonon_energy_meV": {"HSE06": 36, "DD-r²SCAN": 36, "HISS": 38, "r²SCAN": 36}, "Huang_Rhys_factor": {"HSE06": 0.78, "DD-r²SCAN": 0.8, "HISS": 0.78, "r²SCAN": 0.73}}, {"charge": 1, "net_spin_μB": 1, "structure_in_HSE06": "One S lies on a 4-fold site of Si, with 4 Si at 2.44 to 2.45 Å.", "relaxation_energy_eV": {"HSE06": 0.03, "DD-r²SCAN": 0.03, "HISS": 0.03, "r²SCAN": 0.03}, "phonon_energy_meV": {"HSE06": 36, "DD-r²SCAN": 37, "HISS": 38, "r²SCAN": 36}, "Huang_Rhys_factor": {"HSE06": 0.78, "DD-r²SCAN": 0.81, "HISS": 0.78, "r²SCAN": 0.73}}], "electron_capture": {"reaction": "S_Si(+2) + e⁻ → S_Si(+1)", "centre": "attractive", "energy_released_eV": {"HSE06": 0.61, "DD-r²SCAN": 0.69, "HISS": 0.62, "r²SCAN": 0.56}, "barrier_rests_on_an_extended_curve_in": "HSE06, DD-r²SCAN, HISS and r²SCAN", "barrier_on_the_curves_eV": {"HSE06": "over 2.5", "DD-r²SCAN": "over 2.5", "HISS": "over 2.5", "r²SCAN": "over 2.5"}, "Marcus's_barrier_eV": {"HSE06": "over 2.5", "DD-r²SCAN": "over 2.5", "HISS": "over 2.5", "r²SCAN": "over 2.5"}, "emitted_light_eV": {"HSE06": 0.58, "DD-r²SCAN": 0.66, "HISS": 0.59, "r²SCAN": 0.54}, "its_width_at_0_K_eV": {"HSE06": 0.08, "DD-r²SCAN": 0.08, "HISS": 0.08, "r²SCAN": 0.07}, "absorbed_light_that_frees_the_carrier_eV": {"HSE06": 0.63, "DD-r²SCAN": 0.72, "HISS": 0.65, "r²SCAN": 0.59}, "doubts_on_the_cross_section": "In HSE06 the capture releases over three times its relaxation energy, where one vibration gives far too little, and other routes usually take over. An attractive centre often captures much faster through its hydrogen-like states.", "direct_multiphonon_cross_section_at_300_K_cm²": {"HSE06": "under 1e-24", "DD-r²SCAN": "under 1e-24", "HISS": "under 1e-24", "r²SCAN": "under 1e-24"}, "in_HSE06": {"coupling_eV_per_u½Å": 0.035, "coupling_taken_at": "S_Si(+1)", "Sommerfeld_factor_at_300_K": 15.0}}, "hole_capture": {"reaction": "S_Si(+1) + h⁺ → S_Si(+2)", "centre": "repulsive", "energy_released_eV": {"HSE06": 0.53, "DD-r²SCAN": 0.46, "HISS": 0.8, "r²SCAN": 0.21}, "barrier_on_the_curves_eV": {"HSE06": "over 2.5", "DD-r²SCAN": 1.76, "HISS": "over 2.5", "r²SCAN": 0.33}, "Marcus's_barrier_eV": {"HSE06": 2.24, "DD-r²SCAN": 1.56, "HISS": "over 2.5", "r²SCAN": 0.32}, "emitted_light_eV": {"HSE06": 0.5, "DD-r²SCAN": 0.43, "HISS": 0.77, "r²SCAN": 0.19}, "its_width_at_0_K_eV": {"HSE06": 0.08, "DD-r²SCAN": 0.08, "HISS": 0.08, "r²SCAN": 0.07}, "absorbed_light_that_frees_the_carrier_eV": {"HSE06": 0.56, "DD-r²SCAN": 0.49, "HISS": 0.83, "r²SCAN": 0.24}, "doubts_on_the_cross_section": "In HSE06 the capture releases over three times its relaxation energy, where one vibration gives far too little, and other routes usually take over. The coupling along the line is very weak, as it is where symmetry forbids it, so other vibrations, or a band just past the edge, may carry the capture.", "direct_multiphonon_cross_section_at_300_K_cm²": {"HSE06": "under 1e-24", "DD-r²SCAN": "under 1e-24", "HISS": "under 1e-24", "r²SCAN": 2.2e-22}, "in_HSE06": {"coupling_eV_per_u½Å": 0.0002, "coupling_taken_at": "S_Si(+2)", "Sommerfeld_factor_at_300_K": 0.042}}, "agreement_between_methods": {"the_level_lies": {"in the gap's lower half": "HSE06, DD-r²SCAN and r²SCAN", "in the gap's upper half": "HISS"}, "the_lower_barrier_on_the_curves_is": {"neither, within 0.05 eV or both too high": "HSE06 and HISS", "the hole's": "DD-r²SCAN and r²SCAN"}, "the_electron's_capture_is": {"inverted": "HSE06, DD-r²SCAN, HISS and r²SCAN"}, "the_hole's_capture_is": {"inverted": "HSE06, DD-r²SCAN, HISS and r²SCAN"}, "range_of_λ_among_the_hybrids_as_percent_of_its_mean": 4}, "atoms_in_HSE06": {"orbital_that_takes_the_carrier": "By Löwdin's projections at x = 0.5 and one k-point, which can make like atoms differ, it has 13% on Si3 (mostly p), 13% on Si2 (mostly p), 13% on Si1 (mostly p), 10% on S1 (mostly s) and 10% on Si4 (mostly p), and 8% on the half of the atoms that is furthest from the defect.", "bonds_and_near_distances_that_change_most_Å_from_+2_to_+1": ["Si3–S1 2.424 → 2.446", "Si2–S1 2.424 → 2.444", "Si1–S1 2.423 → 2.444", "Si4–S1 2.426 → 2.443", "Si6–Si3 2.362 → 2.348", "Si5–Si3 2.362 → 2.348"], "columns": "atom | place at x = 0, in Å from the defect's middle | move to x = 1, in Å | moments at x = 0 and 1, in μB", "nearest_atoms": ["S1 | 0.00 0.00 0.00 | 0.00 0.00 0.00 | 0.00 0.06", "Si1 | -1.40 -1.40 1.40 | -0.01 -0.01 0.01 | 0.00 0.10", "Si2 | 1.40 1.40 1.40 | 0.01 0.01 0.01 | 0.00 0.10", "Si3 | 1.40 -1.40 -1.40 | 0.01 -0.01 -0.01 | 0.00 0.10", "Si4 | -1.40 1.40 -1.40 | -0.01 0.01 -0.01 | 0.00 0.10", "Si5 | -0.04 -2.73 -2.73 | 0.01 0.00 0.00 | 0.00 0.01", "Si6 | 2.73 0.04 -2.73 | 0.00 -0.01 0.00 | 0.00 0.01"]}, "curves_in_HSE06": {"columns": "x | Q in u½Å | the cell's energy in eV above its own minimum, of S_Si(+2) | of S_Si(+1). Brackets mark a point that the curve leaves out, as one charge's electrons are changing their state there or before it, and a dash one that wasn't obtained.", "points": ["-9.67 | -4.09 | 2.601 | (3.040)", "-7.08 | -3.00 | 1.399 | (1.782)", "-4.63 | -1.96 | 0.599 | 0.877", "-2.22 | -0.94 | 0.139 | 0.292", "0.00 | 0.00 | 0.000 | 0.028", "0.50 | 0.21 | 0.007 | 0.007", "1.00 | 0.42 | 0.028 | 0.000", "3.22 | 1.36 | 0.295 | 0.142", "5.56 | 2.36 | 0.887 | 0.603", "7.93 | 3.36 | 1.815 | 1.404", "10.40 | 4.40 | 3.145 | 2.604"]}, "host_crystal": {"primitive_cell_Å": ["0.0000 2.7221 -2.7221", "-2.7221 -2.7221 0.0000", "0.0000 2.7221 2.7221"], "supercell_matrix": [[-3, -6, -3], [-3, 0, 3], [-3, 0, -3]], "nearest_image_Å": 16.3, "means_over_directions_in_HSE06": {"optical_permittivity": 11.22, "static_permittivity": 11.2}, "masses_of_one_band_and_valley_in_HSE06": {"electron": {"density_of_states": 0.32, "harmonic_mean": 0.26}, "hole": {"density_of_states": 0.57, "harmonic_mean": 0.22}}}, "run_times": ["HSE06 relaxation and search for lower electronic states in our DFT code, 3 runs (216 atoms): 25 to 43 s each on one H200.", "HSE06 in our DFT code: both charges' relaxations, the points of both curves, and the searches for lower electronic states (216 atoms): 227 s on one H100.", "HSE06 relaxation of the perfect supercell, and band edges in the primitive cell, in our DFT code (216 atoms): 23 s on one H200.", "HSE06 electron–phonon couplings with the band edges in our DFT code (216 atoms): 208 s on one H200.", "DD-r²SCAN in our DFT code: both charges' relaxations, the points of both curves, and the searches for lower electronic states (216 atoms): 299 s on one H200.", "DD-r²SCAN relaxation of the perfect supercell, and band edges in the primitive cell, in our DFT code (216 atoms): 18 s on one H200.", "HISS in our DFT code: both charges' relaxations, the points of both curves, and the searches for lower electronic states (216 atoms): 229 s on one H200.", "HISS relaxation of the perfect supercell, and band edges in the primitive cell, in our DFT code (216 atoms): 29 s on one H100.", "r²SCAN in our DFT code: both charges' relaxations, the points of both curves, and the searches for lower electronic states (216 atoms): 965 s on 32 vCPUs (AMD EPYC).", "r²SCAN relaxation of the perfect supercell, and band edges in the primitive cell, in our DFT code (216 atoms): 31 s on 32 vCPUs (AMD EPYC)."]}